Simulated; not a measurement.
{"title": "On bare MgO(100), BCl₃ converts the oxide: one Mg atom leaves with Cl ligands, and the rest of the reagent stays", "sort": "conversion", "process": "A model of a step in thermal atomic layer etching. Materials and reagents are varied systematically, so this pair needn't be a known or workable etch.", "surface": "bare MgO(100). The reacting atom is one of the top Mg atoms, chosen for its low coordination. It starts with 5 O as neighbours.", "notation": "Each energy is that of its equation's right side less the left, so it's negative where energy is released. What isn't in square brackets is a gas.", "series": [{"series": "On oxides, BCl₃ converts the oxide: a metal atom leaves with Cl ligands, and the rest of the reagent stays", "what_changes": "the surface", "here": "bare MgO(100)"}, {"series": "On the (100) face of a rock-salt oxide, BCl₃ converts the oxide: a metal atom leaves with Cl ligands, and the rest of the reagent stays", "what_changes": "the compound", "here": "MgO"}, {"series": "On bare MgO(100), a reagent converts the oxide: one Mg atom leaves with Cl ligands, and the rest of the reagent stays", "what_changes": "the reagent", "here": "BCl₃"}, {"series": "On bare MgO(100), MCl₃ converts the oxide: one Mg atom leaves with Cl ligands, and the rest of the reagent stays", "what_changes": "the central atom M", "here": "B"}], "method": {"slab": "The slab was cut from the bulk crystal, with 3 planes, of which the lowest is held. Its back is bare and relaxed. For this record DFT relaxed all but the 32 held atoms of the slab's 96 (Mg₄₈O₄₈), in a periodic cell of 11.87 by 11.87 Å at 90° (1.41 nm²) that is 25 Å high.", "dft": "Plane-wave PAW DFT in our DFT code, with a cutoff of 570 eV (around which the plane waves fade out), the Γ point alone, Gaussian smearing of 0.02 eV and a dipole correction. Each gas is one molecule in a box, at the same cutoff. Structures were converged on r²SCAN+rVV10's own forces, to 0.03 eV/Å unless a doubt says otherwise, by our optimiser, in which a learned potential only chooses the next point. Each energy is then a single point with a search for lower electronic states, magnetic ones included. The values in HSE06-D3(BJ), rev-vdW-DF2, RPBE and ωB97M-V are such single points on r²SCAN+rVV10's structures, and not those methods' own minima or saddles. RPBE has no dispersion term, so can put a state that dispersion binds, as it does a large adsorbed molecule, far too high.", "search": "Each changed surface was searched with the potential PET-MAD-S 1.6, learned from r²SCAN without spin, with D3(BJ) added, in 432 relaxations from random starts, short hot dynamics, ligands placed anew and hops of anions. Only forms in which every ligand is whole and bonded to some metal atom or the new centre, and no other metal atom has moved by over 1.6 Å, were counted. Those counts include a deeper search, from new starts and with more moves of anions, for the surface with 1 B in place of its Mg atom, and 1 Cl adsorbed. Molecules' shapes and spins were searched with the learned potential OrbMol-v2. DFT relaxed the lowest one or few of each, and its own lowest is given. A lower form may exist."}, "known_errors": ["This sort of step hasn't been checked against measurements on surfaces.", "A search with twice the effort and another seed led DFT to a form of one of the changed surfaces over 0.1 eV lower in 11 of 46 repeated cases (by up to 1.33 eV). Those repeats were made without any deeper search. On halides, slabs with 1.5 to 2.1 times the atoms changed 12 cases' energies by 0.076 eV on average (2.1% of their mean size), and by at most 0.22. VASP, on the same structures and where it found the same total moments, changed 26 cases' energies by 0.035 eV on average (1.3% of their mean size), and by at most 0.18. A finer k-mesh changed 24 cases' energies by 0.007 eV on average (0.2% of their mean size), and by at most 0.08.", "With two or more ligands on the atom, one search alone can miss a far lower form. ", "Molecules and crystals passed our check of the changes between like cases, against measured or tabulated enthalpies, which include the vibrations that these energies lack. r²SCAN+rVV10's mean errors, with their shares of the enthalpies' mean size, were 0.17 eV (5%) for 19 sublimations of halides, 0.10 eV (9%) for 13 gaseous dimers and adducts, 0.31 eV (33%) for 9 gas reactions that each exchange two to four F for Cl (half of it from InF₃ alone) and 0.33 eV (35%) for 4 reactions that form gaseous acetylacetonates. In the first two groups its values mostly lie above the enthalpies. On r²SCAN+rVV10's structures the four shares were 4, 8, 50 and 52% in HSE06-D3(BJ); 11, 10, 39 and 46% in rev-vdW-DF2; 43, 42, 41 and 53% in RPBE; 4, 5, 35 and 24% in ωB97M-V.", "Energies are electronic ones, extrapolated to no smearing, with no zero-point, thermal or entropy terms and no spin–orbit coupling. They hold for this slab and coverage, and the slab's size wasn't varied for this case.", "These are differences between minima. No barrier was calculated, nor any decomposition of the ligands, and each gas is the one written molecule, though some would condense or form larger ones.", "A conversion counts from the free reagent and the bare surface, so it includes the binding of all that stays. The merely adsorbed reagent may lie far lower, so a negative value doesn't show that the oxide is etched."], "values": [{"quantity": "energy of the conversion", "definition": "[the starting surface] + BCl₃ → [the surface with 1 B in place of its Mg atom, and 1 Cl adsorbed] + MgCl₂", "eV": {"r²SCAN+rVV10": 0.81, "HSE06-D3(BJ)": 0.86, "rev-vdW-DF2": 0.8, "RPBE": 0.75, "ωB97M-V": 0.64}, "agreement": "The 4 methods with dispersion agree on the sign, and span 0.22 eV, or 27% of r²SCAN+rVV10's value. RPBE, without dispersion, has the same sign as r²SCAN+rVV10."}], "states": {"about": "All of these are r²SCAN+rVV10's, unless a key names another method. An atom's number is its place in the cell, and a bonded neighbour is any atom within about 1.3 times the sum of the covalent radii. A slab's gap and edges are those of the whole thin slab at its k-points, surface states and underside included, so they aren't the material's own. Where a molecule has no bound empty level, its LUMO is a state of its box. The dipole is the whole cell's, and is positive where its positive end is on top. Numbers differ from state to state. Positions are those of the reacting atom, its ligands and their bonded neighbours, or of the atoms around a vacancy, with the vacuum along +z.", "each": [{"state": "the starting surface", "formula": "Mg₄₈O₄₈", "bonded_neighbours_Å": {"Mg74": "O58 2.08, O90 2.10, O89 2.10, O85 2.10, O86 2.10"}, "bonds_that_tie_it_to_the_surface_Å": {"Mg74": [2.08, 2.1, 2.1, 2.1, 2.1]}, "bader_charges_e": {"Mg74": 1.74}, "gap_eV": {"r²SCAN+rVV10": 4.09, "HSE06-D3(BJ)": 4.89}, "band_edges_from_the_vacuum_eV": {"r²SCAN+rVV10": {"highest_filled": -5.45, "lowest_empty": -1.36}, "HSE06-D3(BJ)": {"highest_filled": -6.1, "lowest_empty": -1.22}}, "dipole_e_Å": 0.0, "positions_Å": "O58 5.91 2.96 8.12; Mg74 5.91 2.96 10.20; O85 4.43 1.48 10.24; O86 4.43 4.44 10.24; O89 7.40 1.48 10.24; O90 7.40 4.44 10.24"}, {"state": "BCl₃", "formula": "BCl₃", "bonded_neighbours_Å": {"B1": "Cl4 1.74, Cl3 1.74, Cl2 1.74"}, "bader_charges_e": {"B1": 2.12, "Cl4": -0.71}}, {"state": "the surface with 1 B in place of its Mg atom, and 1 Cl adsorbed", "formula": "Mg₄₇BO₄₈Cl", "other_starts_relaxed_by_dft_lie_higher_by_eV": [0.0, 0.07, 0.15], "bonded_neighbours_Å": {"B96": "O89 1.37, O85 1.39, O58 1.44, Mg38 2.36, Mg42 2.40"}, "bonds_that_tie_it_to_the_surface_Å": {"B96": [1.37, 1.39, 1.44]}, "ligands'_bonds_to_metal_atoms_Å": ["Cl: Cl97–Mg74 2.63, Cl97–Mg78 2.48"], "bader_charges_e": {"B96": 2.4, "Cl97": -0.89}, "gap_eV": {"r²SCAN+rVV10": 3.6, "HSE06-D3(BJ)": 4.44}, "band_edges_from_the_vacuum_eV": {"r²SCAN+rVV10": {"highest_filled": -5.89, "lowest_empty": -2.29}, "HSE06-D3(BJ)": {"highest_filled": -6.62, "lowest_empty": -2.18}}, "dipole_e_Å": -0.8, "positions_Å": "Mg38 4.35 4.51 8.03; Mg42 7.49 4.52 8.04; O58 5.87 3.02 8.33; Mg74 6.04 6.04 10.49; Mg78 8.95 6.03 10.45; O85 4.71 4.24 10.09; O89 7.10 4.20 10.01; B96 5.89 3.68 9.62; Cl97 7.65 5.67 12.53"}, {"state": "MgCl₂", "formula": "MgCl₂", "bonded_neighbours_Å": {"Mg1": "Cl3 2.17, Cl2 2.17"}, "bader_charges_e": {"Mg1": 1.7, "Cl2": -0.85, "Cl3": -0.85}, "homo_lumo_gap_eV": {"r²SCAN+rVV10": 5.94, "HSE06-D3(BJ)": 6.44}, "positions_Å": "Mg1 8.50 8.00 8.00; Cl2 10.53 7.66 8.71; Cl3 6.48 8.34 7.29"}]}, "run_times": ["r²SCAN+rVV10 relaxation in our DFT code, with the learned potential PET-MAD choosing the steps, 5 runs (96 to 97 atoms): 31 to 94 s each on 16 vCPUs (AMD EPYC).", "r²SCAN+rVV10 single point in our DFT code, with a search for lower electronic states, 5 runs (96 to 97 atoms): 44 to 82 s each on 16 vCPUs (AMD EPYC, Intel Xeon).", "search for low forms with the learned potential PET-MAD and D3(BJ), 4 runs (97 atoms): 659 to 1,869 s each on 16 vCPUs (AMD EPYC).", "search for low forms with the learned potential PET-MAD and D3(BJ) (96 atoms): 1,757 s on 32 vCPUs (AMD EPYC).", "rev-vdW-DF2 single point in our DFT code, with a search for lower electronic states, 2 runs (96 to 97 atoms): 24 to 38 s each on 16 vCPUs (AMD EPYC).", "RPBE single point in our DFT code, with a search for lower electronic states, 2 runs (96 to 97 atoms): 19 to 27 s each on 16 vCPUs (AMD EPYC).", "HSE06-D3(BJ) single point in our DFT code, with a search for lower electronic states (96 atoms): 13 s on one H100.", "ωB97M-V single point in our DFT code, with a search for lower electronic states, 2 runs (96 to 97 atoms): 21 to 23 s each on one H200.", "search for a molecule's low forms with the learned potential OrbMol-v2, 2 runs (3 to 4 atoms): 8 to 10 s each on 8 vCPUs (AMD EPYC).", "r²SCAN+rVV10 relaxation of a molecule in our DFT code, with the learned potential OrbMol-v2 choosing the steps, 2 runs (3 to 4 atoms): 14 s each on 16 vCPUs (AMD EPYC).", "r²SCAN+rVV10 single point of a molecule in our DFT code, with a search for lower electronic states, 2 runs (3 to 4 atoms): 34 to 36 s each on 8 vCPUs (AMD EPYC).", "rev-vdW-DF2 single point of a molecule in our DFT code, with a search for lower electronic states, 2 runs (3 to 4 atoms): 20 to 24 s each on 8 vCPUs (AMD EPYC).", "RPBE single point of a molecule in our DFT code, with a search for lower electronic states, 2 runs (3 to 4 atoms): 12 to 15 s each on 8 vCPUs (AMD EPYC).", "HSE06-D3(BJ) single point of a molecule in our DFT code, with a search for lower electronic states, 2 runs (3 to 4 atoms): 23 to 25 s each on 8 vCPUs (AMD EPYC).", "ωB97M-V single point of a molecule in our DFT code, with a search for lower electronic states, 2 runs (3 to 4 atoms): 52 to 93 s each on 8 vCPUs (AMD EPYC).", "HSE06-D3(BJ) single point in our DFT code, with a search for lower electronic states (97 atoms): 15 s on one H200."]}